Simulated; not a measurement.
{"formula": "C4H4AgN3O2", "space_group": "Pca2_1", "property": "effective masses", "method": {"name": "r²SCAN+rVV10 without spin–orbit coupling or phonons, as the bare bands' conductivity masses, averaged over each edge's carriers at 300 K", "program": "The DFT code and BoltzTraP2 26.3.1"}, "notes": ["A carrier's mass is the harmonic mean over directions.", "The distance to the next band is the least at one k-point, among the states within 0.1 eV of the edge.", "A density-of-states mass gives the effective density of states at 300 K, and can lie under the conductivity mass where a band isn't parabolic.", "Values are capped at 50 mₑ. A heavier mass is only rough, and the interpolation's noise can make it far too light.", "Coordinates of k are in the reciprocal axes of the conventional cell.", "The remaining notes are on the crystal's structure and ground state.", "r²SCAN+rVV10 puts Cu's and Ag's filled d levels too high, so such a compound's gap is typically 0.6 to 1.1 eV too narrow, and can close."], "caution": "Some of these results are doubtful; see the notes after them.", "values": {"electron_mass_mₑ": 11, "electron_masses_by_direction_mₑ": {"along a": 4.2, "along b": "over 50", "along c": "over 50"}, "electron_density_of_states_mass_mₑ": 13, "effective_density_of_conduction_states_at_300_K_per_cm3": 1.1e+21, "conduction_bottom_at": "Γ", "distance_to_the_next_conduction_band_eV": 0.0, "hole_mass_mₑ": 23, "hole_masses_by_direction_mₑ": {"along a": 13, "along b": 28, "along c": "over 50"}, "hole_density_of_states_mass_mₑ": 16, "effective_density_of_valence_states_at_300_K_per_cm3": 1.7e+21, "valence_top_at": "zone-boundary point k = (0, 0.5, 0)", "distance_to_the_next_valence_band_eV": 0.0}, "structure": {"cell": {"a": 6.898, "b": 6.392, "c": 12.78}, "sites": [["Ag", "4a", 0.1329, 0.0856, 0], ["C", "4a", 0.1117, 0.5801, 0.0016], ["C", "4a", 0.1126, 0.8417, 0.3128], ["C", "4a", 0.2267, 0.4791, 0.1472], ["C", "4a", 0.2286, 0.8323, 0.7281], ["O", "4a", 0.0007, 0.6901, 0.3208], ["O", "4a", 0.1138, 0.0047, 0.3685], ["N", "4a", 0.1492, 0.7543, 0.0532], ["N", "4a", 0.1572, 0.4063, 0.0569], ["N", "4a", 0.2248, 0.6873, 0.1454], ["H", "4a", 0.0495, 0.5758, 0.9243], ["H", "4a", 0.0926, 0.7856, 0.7652], ["H", "4a", 0.2068, 0.9857, 0.6925], ["H", "4a", 0.2167, 0.39, 0.7125]], "relaxed_in": "r²SCAN+rVV10", "starting_structure": "a measured one from the Crystallography Open Database"}, "ground_state": {"method": "r²SCAN+rVV10", "program": "dft", "energy_above_hull_meV_per_atom": 250, "magnetic_order": "none"}, "notes_on_the_results": {"notes": ["Electrons, whose edge lies at Γ: 4.19 mₑ along a, 62 along b and 83 along c, with a harmonic mean of 11.2. Their density-of-states mass, with all bands and valleys, is 12.6 mₑ. At the edge's own wavevector, the next band lies 0.02 eV higher. Among the states within 0.1 eV of the edge, that vertical distance falls to zero.", "Holes, whose edge lies at the zone-boundary point k = (0, 0.5, 0): 13.4 mₑ along a, 28.2 along b and 51 along c, with a harmonic mean of 23.1. Their density-of-states mass, with all bands and valleys, is 16.4 mₑ. At the edge's own wavevector, the next band lies 0.04 eV lower. Among the states within 0.1 eV of the edge, that vertical distance falls to zero.", "The remaining notes are on the crystal's structure and ground state.", "Its volume ends 7% smaller and its cell's a ends 7% shorter than in the measured structure from which it began."], "on_the_method": {"known_error": "We have no test on bands as narrow as its electrons' and holes', whose masses depend strongly on the functional, and whose real carriers often hop as small polarons."}}, "run_times": {"this_property": ["r²SCAN+rVV10 single point with band energies, 6 runs (56 atoms, 18 k-points): from 12 s (bands at 1 k-point) to 3.5 min (bands at 320 k-points) on 16 vCPUs (AMD EPYC), summing to 9.8 min.", "BoltzTraP2, band interpolation and Boltzmann transport (56 atoms, 13 bands, 207 irreducible k-points): 4 s on 4 vCPUs (AMD EPYC).", "Together these used 2.6 vCPU-hours."]}}